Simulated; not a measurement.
{"formula": "BeGa2I4", "space_group": "Cm", "property": "band gap", "method": {"name": "HSE06, without phonons or spin–orbit coupling, but for the values that name the coupling", "program": "dft", "known_error": "In our tests on 31 oxides and halides of Zn, Cd, Ga, In, Ge, Sn or Sb, HSE06's gap was nearly always narrower than the measured one, by 0.55 eV on average."}, "notes": ["HSE06's band edges were sought on its k-mesh, at points where the ground state's bands lie at or near their edges, and where its own levels pointed to a narrower gap. So a place that symmetry doesn't fix is usually taken from those bands, and is only rough.", "The change that spin–orbit coupling makes to the gap is from HSE06 made self-consistent with it.", "Coordinates of k are in the reciprocal axes of the conventional cell."], "caution": "The crystal's structure or ground state is in some doubt; see the notes after the results.", "structure": {"cell": {"a": 9.223, "b": 8.288, "c": 6.713, "beta": 110.69}, "sites": [["Be", "2a", 0, 0, 0], ["Ga", "4b", 0.1426, 0.2834, 0.4412], ["I", "2a", 0.2697, 0, 0.2522], ["I", "2a", 0.8518, 0, 0.2372], ["I", "4b", 0.4582, 0.2507, 0.811]], "relaxed_in": "r²SCAN+rVV10", "starting_structure": "a calculated one from the Alexandria database"}, "values": {"band_gap_eV": 2.76, "gap_type": "indirect", "valence_top_at": "zone-boundary point k = (1, 0, 0)", "conduction_bottom_at": "near k = (0.17, 0, 0.19)", "least_direct_gap_eV": 3.23, "least_direct_gap_at": "near k = (0, 0.62, 0.5)", "band_gap_with_spin_orbit_eV": 2.7, "least_direct_gap_with_spin_orbit_eV": 3.0}, "ground_state": {"method": "r²SCAN+rVV10", "program": "dft", "energy_above_hull_meV_per_atom": 102, "band_gap_eV": 2.32, "band_gap_with_spin_orbit_eV": 2.27, "magnetic_order": "none"}, "notes_on_the_results": {"notes": ["The remaining notes are on the crystal's structure and ground state.", "The crystal's relaxation moved far from the starting structure."]}, "run_times": {"this_property": ["HSE06 single point with band energies, 2 runs (7 atoms): 16 s (18 k-points, bands at 3 k-points) and 38 s (45 k-points, bands at 9 k-points) on 16 vCPUs (Intel Xeon).", "HSE06+SOC single point with band energies (7 atoms, 18 k-points, bands at 3 k-points): 80 s on 16 vCPUs (Intel Xeon).", "Together these used 36 vCPU-minutes."]}}